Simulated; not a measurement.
{"material": "amorphous SiO₂/largely crystalline HfO₂ with an oxide layer of 50% Yb and 50% Zr, at 3.6×10¹⁴ cations/cm²", "family": "thinner and thicker dipole layers between amorphous silica and largely crystalline hafnia", "design": {"dopant": "Zr", "codopant": "Yb", "share": 50, "cations": 4}, "added_cations_1e14_per_cm2": {"Yb": 1.81, "Zr": 1.81}, "method": "Learned potentials made this structure. NEP89 quenched the two films, and PET-MAD relaxed them, and then, with every mass set to 25 u, melted the middle of the stack at 5000 K, held it at 3200 K for 4.5 ps, cooled it to 1400 K in 9 ps and then to 100 K, and relaxed it. r²SCAN in VASP at 420 eV (PAW, Γ point, dipole correction) then relaxed it for up to 12 steps, towards 0.12 eV/Å. Atoms tagged 0 stayed where the potentials put them, and those tagged 2 moved as one body. A threshold shift is the vacuum step of a blank, which is the same stack with a layer of HfO₂, less this stack's. The learned potential is poor for open 4f shells, so it melted Lu in place of Yb, and only the DFT relaxation tells the two apart. There Yb is trivalent, with its 4f electrons held in the core, so their levels are left out of the gap. Our DFT code has no PAW file of Eu, Gd or Yb with 4f in the core, so VASP calculated these cells. The undoped ones are our DFT code's. The blank's layer has as many cations as this one. What HSE06 adds to the blank is taken from a blank with eight. No cell was tested for whether bonds still join the silica to the hafnia.", "check_against_measurements": "At this dose the method failed its check. With La, Al and Y, mean shifts from the blank were 0.165 V off, where predicting no shift gives 0.166, though the three came out in the measured order. From the stack with no layer, which wasn't the check's zero, they were 0.05 V off. The measured values were interpolated or scaled from other doses, and the other elements and quantities are unchecked at this one. No measured shift was compared for Yb. No measured shift was compared for Zr.", "limits": "There is no silicon channel, gate metal or fixed charge, and the layer was put at the interface by hand. The potentials have no explicit long-range electrostatics. PET-MAD's energies favour large dipoles more than r²SCAN's do, so it probably exaggerates differences between layers. The slab's free faces can set its gap. The melt's height is fixed by an assumed volume for each oxide, which the added thickness mostly repeats.", "note": "This is one small glass. Its step scatters from glass to glass by 0.6 to 1.2 V, depending on the layer, so only the mean of many is a prediction. A state's shares are of its weight inside VASP's PAW spheres, and another division would give other shares.", "zero_of_the_shifts": "The blank only adds HfO₂ to HfO₂, which should shift nothing, yet its vacuum step lies 0.21 ± 0.05 V from that of the stack with no layer, for an unknown cause. So the zero of these shifts is unsure by about that much, and those from the blank were mostly more negative than the measured ones. This layer's mean shift is negative from the blank and positive from the stack with no layer, so the calculation doesn't show which way it moves a threshold.", "threshold_shift_of_all_cells_V": {"mean": -0.121, "standard_error": 0.069, "cells": 128, "mean_from_the_stack_with_no_layer": 0.092}, "r2SCAN": {"vacuum_step_hafnia_less_silica_eV": -1.579, "slab_gap_eV": 3.605, "highest_filled_state_shares": {"O": 0.93, "Si": 0.01, "Hf": 0.0, "Yb": 0.05, "Zr": 0.01}, "lowest_empty_state_shares": {"O": 0.15, "Si": 0.0, "Hf": 0.85, "Yb": 0.0, "Zr": 0.0}, "threshold_shift_V": 0.887, "largest_force_left_eV_per_angstrom": 0.122, "dopants": {"Yb": {"effective_coordination_number": 5.74, "oxygen_bond_angstrom": 2.228, "share_of_its_oxygens_on_Si": 0.33, "share_of_its_oxygens_on_Hf": 0.58}, "Zr": {"effective_coordination_number": 4.23, "oxygen_bond_angstrom": 2.02, "share_of_its_oxygens_on_Si": 0.44, "share_of_its_oxygens_on_Hf": 0.44}}, "Si_O_Si_bridges": 45, "oxygens_on_one_Si": 6, "O_O_bonds": 0}, "structure_from_the_learned_potentials": {"cell_angstrom": [10.5, 10.5, 28.0], "elements": "O Si O O Si O O O O O O O Si Si O O Si Si O O Si O O O O O O Si Si O Si Si O Si Si Si O Si O O O Si Si O O O O O Si Si O O Si Si O O O O O O Si O O O O Si O O O O Si O O O O Hf O O Hf O O O O O O O Hf O O O O O O Hf O O O O Hf O O O Hf Hf O O Hf Hf O O O O O O O O Hf O Hf O Hf Hf O Hf O Hf O Hf O Hf Hf O Hf O O Hf O Hf Hf O O Hf O Hf Yb Zr O O Yb O O O O Zr O", "tags": "11101010001001110000010010011111101100010101111100010010000101001011001012222211221111222121212211221211112221111112122212222121211121212221121111111111111", "positions_angstrom": [[2.256, 5.067, 10.8], [2.196, 8.066, 12.092], [0.041, 1.159, 10.19], [10.174, 3.996, 5.333], [6.94, 1.016, 11.914], [6.128, 1.006, 5.811], [6.144, 1.521, 10.536], [4.032, 7.667, 8.434], [0.287, 7.834, 7.649], [8.171, 8.088, 7.998], [5.813, 10.446, 12.524], [9.475, 1.37, 5.724], [5.433, 10.312, 6.705], [3.148, 4.103, 9.731], [9.633, 9.135, 9.953], [0.622, 8.331, 12.401], [9.619, 8.668, 8.398], [2.504, 10.096, 6.966], [2.319, 4.42, 5.711], [2.261, 8.677, 6.164], [0.765, 8.012, 6.104], [7.06, 7.09, 10.073], [1.303, 0.606, 6.594], [10.314, 9.224, 5.493], [8.564, 7.126, 12.319], [5.412, 8.695, 6.387], [7.575, 3.194, 5.635], [1.814, 5.206, 12.383], [5.049, 9.136, 11.942], [4.614, 4.227, 10.432], [7.109, 6.767, 11.659], [9.196, 0.239, 10.157], [10.262, 3.905, 9.832], [4.936, 7.294, 7.13], [5.279, 4.445, 11.961], [0.621, 2.661, 10.478], [6.409, 2.52, 7.937], [6.594, 1.3, 8.998], [6.242, 6.45, 7.577], [2.172, 2.767, 9.886], [8.523, 5.543, 8.557], [10.078, 7.11, 12.941], [10.264, 0.127, 6.378], [8.183, 1.039, 9.174], [0.404, 2.844, 12.072], [3.492, 8.995, 12.694], [5.061, 2.951, 12.626], [5.969, 7.835, 12.211], [9.132, 2.937, 6.041], [0.816, 5.0, 5.965], [6.099, 10.469, 8.188], [2.385, 8.044, 10.493], [6.217, 2.586, 6.312], [9.75, 4.507, 8.43], [2.466, 6.683, 12.9], [9.269, 3.171, 7.645], [0.504, 5.069, 7.563], [4.152, 6.164, 6.253], [0.719, 6.55, 5.401], [4.596, 9.345, 10.389], [3.755, 4.588, 6.484], [2.398, 4.213, 13.532], [2.544, 9.824, 8.559], [3.454, 4.271, 8.048], [0.235, 5.672, 12.471], [7.463, 6.754, 8.57], [4.651, 5.496, 12.963], [8.292, 0.14, 11.518], [3.888, 0.28, 6.564], [4.923, 3.544, 5.985], [3.4, 8.752, 9.448], [9.679, 10.195, 7.841], [1.189, 0.572, 18.405], [2.671, 2.443, 20.647], [10.446, 2.435, 20.842], [4.076, 7.684, 21.137], [2.704, 0.686, 22.598], [7.955, 0.687, 22.599], [10.344, 3.937, 16.757], [2.559, 1.116, 13.928], [10.439, 5.931, 20.846], [7.949, 4.186, 22.613], [1.389, 4.329, 18.23], [9.236, 4.124, 18.974], [3.759, 0.686, 19.04], [4.34, 5.968, 17.166], [9.322, 4.182, 21.138], [2.7, 4.183, 22.608], [0.265, 0.68, 22.657], [9.866, 3.903, 14.851], [2.663, 5.929, 20.65], [6.907, 4.515, 17.985], [7.913, 5.929, 20.652], [8.237, 5.966, 18.478], [7.922, 2.445, 20.652], [10.446, 9.43, 20.838], [3.682, 2.426, 17.144], [3.878, 7.754, 18.952], [1.413, 2.434, 22.23], [7.952, 7.682, 22.603], [9.126, 2.317, 16.967], [5.511, 7.689, 22.667], [5.086, 7.937, 17.215], [0.054, 0.572, 16.433], [1.332, 7.741, 18.327], [9.42, 9.36, 16.96], [4.076, 4.186, 21.137], [6.664, 2.437, 22.234], [5.192, 9.434, 20.845], [4.743, 0.876, 15.282], [8.703, 0.666, 19.002], [4.551, 7.894, 15.301], [9.642, 5.952, 17.033], [3.831, 4.207, 19.0], [6.251, 9.763, 17.655], [0.261, 7.683, 22.662], [5.052, 4.004, 17.365], [5.515, 0.686, 22.66], [9.327, 7.68, 21.134], [5.508, 4.186, 22.666], [8.071, 9.291, 18.432], [4.081, 0.687, 21.133], [2.7, 7.682, 22.605], [6.659, 5.935, 22.237], [5.197, 2.438, 20.844], [7.967, 2.543, 18.541], [5.189, 5.937, 20.851], [2.361, 9.459, 18.6], [2.67, 9.433, 20.649], [2.561, 6.021, 18.304], [0.296, 7.616, 16.36], [9.135, 7.704, 19.105], [1.412, 9.43, 22.23], [1.868, 6.304, 16.279], [7.922, 9.433, 20.65], [2.262, 2.429, 18.473], [0.258, 4.181, 22.664], [9.332, 0.682, 21.132], [6.662, 9.434, 22.232], [3.673, 9.555, 17.058], [1.309, 9.475, 15.952], [1.408, 5.93, 22.234], [6.184, 2.173, 17.774], [4.902, 0.742, 17.251], [3.712, 5.943, 14.758], [3.792, 2.574, 14.109], [6.78, 5.162, 11.754], [10.096, 7.322, 14.54], [3.238, 9.857, 14.845], [1.139, 2.357, 16.656], [9.987, 0.964, 14.61], [7.632, 2.121, 12.88], [6.958, 7.373, 17.776], [9.541, 2.505, 13.515], [4.618, 4.049, 15.413]]}, "structure_after_r2SCAN": {"cell_angstrom": [10.5, 10.5, 28.0], "elements": "O Si O O Si O O O O O O O Si Si O O Si Si O O Si O O O O O O Si Si O Si Si O Si Si Si O Si O O O Si Si O O O O O Si Si O O Si Si O O O O O O Si O O O O Si O O O O Si O O O O Hf O O Hf O O O O O O O Hf O O O O O O Hf O O O O Hf O O O Hf Hf O O Hf Hf O O O O O O O O Hf O Hf O Hf Hf O Hf O Hf O Hf O Hf Hf O Hf O O Hf O Hf Hf O O Hf O Hf Yb Zr O O Yb O O O O Zr O", "tags": "11101010001001110000010010011111101100010101111100010010000101001011001012222211221111222121212211221211112221111112122212222121211121212221121111111111111", "positions_angstrom": [[2.136, 5.105, 10.691], [2.056, 8.142, 11.976], [0.02, 1.137, 10.226], [10.174, 3.996, 5.333], [6.85, 1.019, 11.894], [6.128, 1.006, 5.811], [6.082, 1.518, 10.511], [4.032, 7.667, 8.434], [0.287, 7.834, 7.649], [8.171, 8.088, 7.998], [5.719, 10.475, 12.519], [9.475, 1.37, 5.724], [5.433, 10.312, 6.705], [3.082, 4.122, 9.69], [9.602, 9.133, 9.96], [0.497, 8.465, 12.294], [9.619, 8.668, 8.398], [2.504, 10.096, 6.966], [2.319, 4.42, 5.711], [2.261, 8.677, 6.164], [0.765, 8.012, 6.104], [6.943, 7.088, 10.036], [1.303, 0.606, 6.594], [10.314, 9.224, 5.493], [8.404, 7.246, 12.215], [5.412, 8.695, 6.387], [7.575, 3.194, 5.635], [1.608, 5.28, 12.234], [4.919, 9.188, 11.939], [4.528, 4.292, 10.408], [6.951, 6.814, 11.626], [9.168, 0.229, 10.191], [10.227, 3.886, 9.824], [4.936, 7.294, 7.13], [5.129, 4.517, 11.948], [0.587, 2.649, 10.467], [6.409, 2.52, 7.937], [6.594, 1.3, 8.998], [6.242, 6.45, 7.577], [2.135, 2.766, 9.872], [8.523, 5.543, 8.557], [9.92, 7.241, 12.783], [10.264, 0.127, 6.378], [8.176, 1.04, 9.198], [0.334, 2.912, 12.042], [3.316, 9.086, 12.601], [4.85, 3.031, 12.603], [5.819, 7.874, 12.186], [9.132, 2.937, 6.041], [0.816, 5.0, 5.965], [6.099, 10.469, 8.188], [2.309, 8.03, 10.404], [6.217, 2.586, 6.312], [9.75, 4.507, 8.43], [2.264, 6.754, 12.778], [9.269, 3.171, 7.645], [0.504, 5.069, 7.563], [4.152, 6.164, 6.253], [0.719, 6.55, 5.401], [4.531, 9.379, 10.374], [3.755, 4.588, 6.484], [2.16, 4.331, 13.433], [2.544, 9.824, 8.559], [3.454, 4.271, 8.048], [0.051, 5.808, 12.269], [7.463, 6.754, 8.57], [4.459, 5.61, 12.873], [8.231, 0.16, 11.541], [3.888, 0.28, 6.564], [4.923, 3.544, 5.985], [3.379, 8.746, 9.424], [9.679, 10.195, 7.841], [0.649, 0.74, 18.269], [2.081, 2.593, 20.359], [9.855, 2.585, 20.553], [3.485, 7.835, 20.849], [2.113, 0.836, 22.31], [7.365, 0.837, 22.31], [9.847, 4.098, 16.58], [2.187, 1.218, 13.678], [9.849, 6.082, 20.558], [7.359, 4.336, 22.324], [0.881, 4.494, 17.989], [8.708, 4.275, 18.705], [3.205, 0.848, 18.765], [3.886, 6.088, 16.967], [8.732, 4.332, 20.849], [2.109, 4.334, 22.319], [-0.326, 0.83, 22.368], [9.593, 4.071, 14.651], [2.073, 6.079, 20.362], [6.429, 4.627, 17.707], [7.322, 6.079, 20.363], [7.708, 6.115, 18.207], [7.332, 2.595, 20.363], [9.856, 9.58, 20.55], [3.165, 2.554, 16.826], [3.333, 7.909, 18.69], [0.823, 2.584, 21.941], [7.362, 7.833, 22.314], [8.573, 2.491, 16.682], [4.921, 7.839, 22.379], [4.581, 8.078, 17.0], [-0.548, 0.726, 16.429], [0.798, 7.849, 18.173], [8.856, 9.451, 16.704], [3.485, 4.336, 20.848], [6.074, 2.588, 21.946], [4.602, 9.584, 20.557], [4.317, 0.933, 15.081], [8.215, 0.807, 18.671], [4.083, 8.037, 15.107], [9.137, 6.105, 16.797], [3.28, 4.309, 18.743], [5.734, 9.894, 17.412], [-0.329, 7.833, 22.374], [4.568, 4.122, 17.165], [4.925, 0.836, 22.371], [8.737, 7.831, 20.846], [4.918, 4.336, 22.378], [7.524, 9.415, 18.172], [3.491, 0.838, 20.845], [2.11, 7.832, 22.316], [6.069, 6.085, 21.949], [4.606, 2.588, 20.556], [7.44, 2.706, 18.268], [4.598, 6.087, 20.562], [1.801, 9.603, 18.274], [2.08, 9.583, 20.36], [2.063, 6.166, 18.065], [-0.182, 7.767, 16.245], [8.591, 7.843, 18.835], [0.822, 9.58, 21.941], [1.433, 6.496, 16.114], [7.332, 9.583, 20.362], [1.771, 2.585, 18.214], [-0.332, 4.331, 22.375], [8.742, 0.832, 20.844], [6.072, 9.584, 21.943], [3.212, 9.695, 16.83], [0.846, 9.648, 16.061], [0.818, 6.08, 21.945], [5.629, 2.305, 17.644], [4.4, 0.873, 17.047], [3.394, 6.02, 14.596], [3.475, 2.632, 13.983], [6.646, 5.212, 11.793], [9.893, 7.476, 14.37], [2.739, 9.976, 14.666], [0.592, 2.488, 16.525], [9.716, 1.029, 14.534], [7.474, 2.19, 12.812], [6.443, 7.514, 17.527], [9.391, 2.576, 13.405], [4.305, 4.155, 15.234]]}, "run_times": ["melt and quench of 2 cells with the learned potential PET-MAD, 64 runs (155 atoms): 2,494 to 3,785 s each on 4 vCPUs (AMD EPYC, Intel Xeon).", "r²SCAN relaxation in VASP, 128 runs (155 atoms): 905 to 5,719 s each on 16 vCPUs (AMD EPYC, Intel Xeon).", "HSE06 single point in VASP, 4 runs (155 atoms): 1,157 to 1,692 s each on 16 vCPUs (AMD EPYC, Intel Xeon)."]}